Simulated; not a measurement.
{"formula": "Nb2PdSe4S2", "space_group": "C2/m", "property": "orbital make-up of the electronic states", "method": {"name": "r²SCAN+rVV10, with Löwdin's projections of the states", "program": "our DFT code", "known_error": "In our tests on 61 crystals, our DFT code and VASP agreed within 0.05 eV on a centre and 1 point on a share nine times in ten, but another choice of orbitals often changes a share by 10 to 60% of itself, and typically moves a centre by 0.1 eV, or by 0.3 for an early metal's d and 0.7 for a metal's p."}, "notes": ["Our DFT code projects the states on free atoms' orbitals, made orthogonal by Löwdin's method, and our own script averages over energy, so counts and shares are approximate.", "A shell's centre is the mean energy of the middle 80% of its filled states, over all its element's atoms, and its marks are the means around their 10% and 90% points. Its count includes its share of the bonds, so a formally empty shell has one too.", "Energies are from the Fermi level, and states are counted down to −12 eV, or −17 for Nb 4d, Se 4p and S 3p. A shell may have gaps between its marks, so its centre is a mean and needn't be a level. Weight in a distant band can pull a mark far out, and the centre too.", "Densities of states are of both spins, and are converged to about 5%, except beside narrow peaks and in dips. Those at the Fermi level are averaged over about 0.1 eV, so beside a steep edge they take in its tail.", "The rest of the states lies in shells that aren't named, such as most elements' outer s, or in no orbital, as between the atoms. Most metals' empty p shells aren't projected on, so their neighbours' counts and shares take in part of that weight.", "These states are calculated without spin–orbit coupling, which would split Se 4p."], "values": {"filled_shells": {"Pd 4d": {"electrons_per_atom": 8.9, "centre_eV": -3.31, "lower_mark_eV": -5.2, "upper_mark_eV": -1.6}, "Nb 4d": {"electrons_per_atom": 3.9, "centre_eV": null, "lower_mark_eV": null, "upper_mark_eV": -1.3}, "Se 4p": {"electrons_per_atom": 4.3, "centre_eV": -3.26, "lower_mark_eV": -5.5, "upper_mark_eV": -1.2}, "S 3p": {"electrons_per_atom": 4.4, "centre_eV": -3.34, "lower_mark_eV": -5.6, "upper_mark_eV": -1.2}}, "states_at_the_fermi_level_per_eV_per_atom": 0.18, "mean_states_per_eV_per_atom_in_ranges_from_the_fermi_level": {"−1.5 to 0 eV": 0.45, "−0.3 to 0 eV": 0.13, "0 to 0.3 eV": 0.18, "0 to 1.5 eV": 0.39}, "shares_at_the_fermi_level_percent": {"Nb 4d": 55, "Se 4p": 21, "S 3p": 11, "Pd 4d": 5, "the rest": 8}, "states_at_the_fermi_level_per_eV_per_atom_of_its_element": {"Pd 4d": 0.082, "Nb 4d": 0.43, "Se 4p": 0.084, "S 3p": 0.086}}, "structure": {"cell": {"a": 12.508, "b": 3.358, "c": 10.316, "beta": 116.9}, "sites": [["Pd", "2a", 0, 0, 0], ["Nb", "4i", 0.3153, 0, 0.7023], ["Se", "4i", 0.0079, 0, 0.2423], ["Se", "4i", 0.2194, 0, 0.1271], ["S", "4i", 0.3325, 0, 0.4598]], "relaxed_in": "r²SCAN+rVV10", "starting_structure": "a calculated one from the Open Quantum Materials Database"}, "ground_state": {"method": "r²SCAN+rVV10", "program": "our DFT code", "energy_above_hull_meV_per_atom": 7, "magnetic_order": "none"}, "notes_on_the_results": {"notes": ["Part of Nb 4d lies far down, among the s bands, which pull its lower mark down to −9.7 eV, and can pull its centre too, which comes out at −3.59 eV, so neither is given as a value.", "Within 1.5 eV of the Fermi level the density of states, per eV and atom and averaged over about 0.1 eV, is highest (1.29) at the lower end of that range. Within 1.5 eV of the Fermi level it is lowest (0.11) at −0.20 eV."]}, "run_times": {"this_property": ["Our DFT code, r²SCAN+rVV10 single point with density of states (9 atoms, 11×11×11 k-mesh, 21×21×21 k-mesh for the density of states): 4.9 min on 16 vCPUs (Intel Xeon)."]}}